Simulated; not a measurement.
{"formula": "Hf2CrPd9", "space_group": "P4/mmm", "property": "magnetic ground state among collinear orders", "method": {"name": "r²SCAN", "program": "dft", "known_error": "On metals of V to Ni other than oxides and halides in our tests, it told rightly whether a magnet has a net moment or is an antiferromagnet in 82 of 96, made strong magnets' net moments 14% too large on average, and gave moments to 13 of 22 that have no magnetic order. Its competing phases and elements may have used any of our builds. Put on one zero, their energies agreed within 0.13 meV per atom in nine of ten, but about one magnetic run in fifty ended in another state."}, "notes": ["The moments are spins alone, and a site's is that within a sphere whose radius is about 0.4 of its atom's shortest bond.", "A label such as Pd1 counts that element's sites, in the structure's order.", "The values with spin–orbit coupling rest on a further run, with no atom moved and the spins started along c. All the others leave it out.", "Plain r²SCAN's moments in the antiferromagnetic metals that we tested were about right where the measured ones are large, but 1 to 2 μB too high where those are about 2 μB or less. Plain r²SCAN also gives moments, small or large, to many metals that have no magnetic order."], "caution": "Some of these results are doubtful; see the notes after them.", "values": {"magnetic_order": "antiferromagnetic", "kind_of_order_is_decided_in_this_method": true, "net_moment_μB_per_formula_unit": 0.0, "site_moments_μB": {"Cr": [3.51, -3.51], "Pd1": [0.1, -0.1, 0.0]}, "with_spin_orbit": {"sizes_of_spin_moments_μB": {"Cr": 3.52}}, "without_it_on_the_same_k_points": {"sizes_of_spin_moments_μB": {"Cr": 3.52}}, "list_of_orders": [{"order": "the ground state's order (spins opposed in 1/4 of the Cr–Cr pairs at 3.97 Å and none at 11.83 Å)", "energy_meV_per_magnetic_atom": -5.3}, {"order": "parallel spins", "energy_meV_per_magnetic_atom": 0}, {"order": "spins opposed in all of the Cr–Cr pairs at 3.97 Å and all at 11.83 Å", "energy_meV_per_magnetic_atom": 3.4}, {"order": "spins opposed in all of the Cr–Cr pairs at 3.97 Å and none at 11.83 Å", "energy_meV_per_magnetic_atom": 9.4}]}, "structure": {"cell": {"a": 3.964, "c": 11.838}, "sites": [["Hf", "2g", 0, 0, 0.3279], ["Cr", "1a", 0, 0, 0], ["Pd", "1c", 0.5, 0.5, 0], ["Pd", "2e", 0, 0.5, 0.5], ["Pd", "2h", 0.5, 0.5, 0.3334], ["Pd", "4i", 0, 0.5, 0.1659]], "relaxed_in": "r²SCAN", "starting_structure": "a calculated one from the Alexandria database"}, "ground_state": {"method": "r²SCAN", "program": "dft", "energy_above_hull_meV_per_atom": 0}, "notes_on_the_results": {"notes": ["By their coarse meshes of k-points, the list's energies can be several meV off.", "Spins are opposed in 1/4 of the Cr–Cr pairs at 3.96 Å and in half at 5.61 Å. The spins form (100) layers 4.0 Å apart, two up and two down.", "This is the lowest state found from seven collinear starts. The list's distances and energies, per Cr, are from rougher runs with fewer k-points, on the structure relaxed from parallel spins. With the two compared states relaxed and with the full k-points, this state lies 4.5 meV per Cr below parallel spins. The list leaves out further states, from +9.8 up.", "By our own fit to the orders' energies, the couplings compete. So a non-collinear order, which this search leaves out, is likely to be lower.", "In its magnetic order, a distortion shifts atoms by up to 0.01 Å, which is averaged out in the structure that is given."]}}